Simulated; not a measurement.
{"property": "core-level binding energies and their shifts (XPS)", "surface": "bare Ge(100), with buckled dimers (p(2×2))", "species": "SiH3(NSi2H6) (trisilylamine), adsorbed whole. Its N is bonded to 1 Ge of the surface.", "structure_from": "r²SCAN+rVV10 in our DFT code relaxed it, after a search with a learned potential. It's the lowest structure found in which the adsorbate stays whole, but the search also met a lower product of a reaction. In that functional it lies at -0.80 eV from the clean slab and the free adsorbate.", "series": ["Core levels after adsorption of the monoaminosilanes on bare Ge(100), with buckled dimers (p(2×2)), changing the amino group", "Core levels after adsorption of SiH3(NSi2H6) on the bare (100) faces of group IV, changing the crystal", "Core levels after adsorption of SiH3(NSi2H6) on Ge(100), changing how the surface is ended"], "slab": "The slab was cut from the bulk crystal, with 7 atomic layers and an H-capped back. The lowest 2 layers and their H are held. Here its cell has 56 Ge, 25 H, 3 Si and N in all, on 1.28 nm², which makes 0.78 of the added species per nm². The p(2×2) buckling stands in for the real face's closely related c(4×2).", "definition": "A binding energy is the energy that takes one electron out of that atom's core shell, with the other electrons relaxed and the nuclei held, as in the main line of an X-ray photoelectron spectrum (XPS). It counts from the clean face's vacuum level, with the substrate's own lines held where they are on the clean face, as spectra are aligned in practice. A measured spectrum counts from the sample's Fermi level, and so lies several eV lower, so it's the distances between the lines here, the substrate's included, that compare with one. A shift is this line less the other, so that a positive one is a higher binding energy. Its initial-state part is the change in the depth of the shell's Kohn–Sham level without a hole, and its final-state part is the rest, which is negative where the hole is better screened. Satellites, multiplets and vibrations are left out.", "method": "Plane-wave PAW DFT in VASP 6.6.1, in r²SCAN, HSE06 and PBEsol, all on that one structure, with a cutoff of 450 eV, real-space projectors, Gaussian smearing of 0.05 eV, a shifted 2×2 mesh, and the Coulomb kernel cut off across the vacuum. The PAW files are Ge_d, H, Si_GW and N_GW. Each energy is the difference of two self-consistent total energies, with and without the hole (ΔSCF). The hole is spherical and has no spin, and the rest of the core is frozen. The runs have no spin. The electron leaves the slab. Our own classical correction turns the thin slab, with a hole in every cell, into a thick solid with one hole. It treats the hole as a charge in a layered dielectric (after Komsa and Pasquarello, Phys. Rev. Lett. 110, 095505, 2013), whose permittivity is the slab's own answer to a field in r²SCAN. With a hole the bands' fillings are held, with few or no empty bands, so VASP's warnings of too few bands and of their order are expected. The energy is minimised until a step gains under 3 meV, or for at most 16 steps (twice, if those still gain over 30), in PBEsol from the ground state's orbitals, and then in each other functional from the last one's. That aims at the state which grows out of the ground state, though where the hole pulls an empty level down, electrons can drift into it. Ge's 3d shell is in the valence, so a hole in its 3p shell stands in for one in 3d. HSE06 took one point of that mesh, plus r²SCAN's change from there to the whole mesh. Charges are Bader's, from critic2, and count the hole's own. They're only a rough guide to a shift, since a hole makes its atom's basin swell, and the border between two atoms of one element moves easily. So a species' gain of Bader electrons overstates what the hole draws from the slab, most of all where its atom is bonded to the surface. A bond here is a distance within about 0.4 Å of the sum of two covalent radii.", "scale": "The calculation gives only differences, so each functional is made to match one measured line of each element, which no shift depends on: Si 2p3/2 at 107.1 eV in SiH4 gas (our estimate from the 107.3 eV that Ozaki et al., 2016 give for Si 2p, which we take for the doublet's centre); N 1s at 405.52 eV in NH3 gas (as given by Jana and Herbert, 2023); Ge 3d5/2 at 36.85 eV in GeH4 gas (our estimate from the unresolved doublet's 36.9 eV in Perry and Jolly, 1973, on a later calibration).", "known_errors": "Our lab check was on bare and ended faces of Si, Ge, diamond and SiC, small organic molecules on Si and Ge, and bare III–V faces. r²SCAN missed 31 measured shifts between two lines of one element in one sample by 0.12 eV on average, or 25% of their mean size (HSE06 by 0.12 eV and PBEsol by 0.14 eV), and by 0.6 at most, and had the right sign in 24 of the 25 of 0.2 eV or more. It missed 6 distances between lines of unlike elements by 0.17 eV on average, or 0.06% (HSE06 by 0.16 eV and PBEsol by 0.24 eV), and by 0.3 at most. In a change of those from one species or surface to another it missed by 0.23 eV, or 25% of the changes' mean size. That met our own marks. It had no case like this one, with such a species on this sort of substrate, so these values' errors may be larger. On the molecules by which we chose the PAW files, r²SCAN's shifts differed on average from those of all-electron PySCF, whose whole core relaxes, by 0.18 eV for Si (7%; 6 molecules; 0.11 eV in the final-state part alone), 0.04 eV for N (1%; 8 molecules; 0.02 eV in the final-state part alone) and 0.04 eV for Ge (1%; 5 molecules; 0.10 eV in the final-state part alone). In tests on a few insulators and semiconductors, a line moved by 0.03 eV on average and 0.16 at most with the holes twice as far apart, at the same coverage (21 holes, in PBEsol); by 0.03 eV on average and 0.10 at most with a thicker slab (9 holes, in PBEsol); by 0.01 eV on average and 0.08 at most with a finer k-mesh (15 holes, in PBEsol); by 0.03 eV on average and 0.13 at most with a cutoff of 600 eV and exact projectors (9 holes, in r²SCAN). No shift of a surface species from a free molecule was checked against measurements, and such a one also has the error of the face's vacuum level. The lines are for this coverage, and include the field of the species in the other cells. In three PBEsol tests outside metals, a quarter of the coverage moved a line by 0.14 to 0.37 eV, or 14 to 27% of the species' change to the vacuum level. A line also depends on its structure: bonds 0.02 Å shorter moved one molecule's Hf 4f by 0.22 eV.", "substrate": {"about": "Its own lines are of a hole on one atom near the clean slab's middle, which is only 4 Å under its outermost atoms, moved by their initial-state shifts to the mean of that element's atoms there.", "binding_energy_eV": {"Ge 3d5/2": {"r²SCAN": 33.8, "HSE06": 33.82, "PBEsol": 33.82}}, "standard_deviation_of_those_atoms'_levels_in_r²SCAN_eV": {"Ge": 0.07}, "electronic_permittivity_in_the_slab's_middle_in_r²SCAN": 15.9, "change_of_the_vacuum_level_from_the_clean_face's_in_r²SCAN_eV": -0.65}, "lines": [{"line": "Si 2p3/2", "atom": "Si1", "which_is": "Si in SiH3(NSi2H6), bonded to 3 H and N", "atoms_like_it_with_itself": 3, "bond_lengths_ang": {"H": [1.48, 1.48, 1.48], "N": [1.8]}, "height_over_the_clean_face's_outermost_heavy_atom_ang": 2.3, "binding_energy_eV": {"r²SCAN": 106.44, "HSE06": 106.43, "PBEsol": 106.27}, "shifts": [{"from": "free SiH3(NSi2H6)'s Si bonded to 3 H and N", "eV": {"r²SCAN": -0.71, "HSE06": -0.72, "PBEsol": -0.84}, "initial-state_part_in_r²SCAN_eV": 1.14, "final-state_part_in_r²SCAN_eV": -1.85}], "in_r²SCAN": {"bader_charge_without_and_with_the_hole_e": [2.71, 1.91], "species'_gain_of_bader_electrons_with_the_hole": 0.27, "range_of_the_like_atoms'_initial-state_shifts_from_this_one_eV": [-0.08, 0.01], "correction_for_the_hole's_images_already_included_eV": 2.68}}, {"line": "N 1s", "atom": "N2", "which_is": "N in SiH3(NSi2H6), bonded to 3 Si, and to Ge of the surface", "atoms_like_it_with_itself": 1, "bond_lengths_ang": {"Si": [1.79, 1.8, 1.81], "surface Ge": [2.21]}, "height_over_the_clean_face's_outermost_heavy_atom_ang": 1.5, "binding_energy_eV": {"r²SCAN": 403.57, "HSE06": 403.57, "PBEsol": 403.57}, "shifts": [{"from": "free SiH3(NSi2H6)'s N bonded to 3 Si", "eV": {"r²SCAN": -0.3, "HSE06": -0.3, "PBEsol": -0.44}, "initial-state_part_in_r²SCAN_eV": 2.01, "final-state_part_in_r²SCAN_eV": -2.31}], "in_r²SCAN": {"bader_charge_without_and_with_the_hole_e": [-2.23, -1.74], "species'_gain_of_bader_electrons_with_the_hole": 0.32, "correction_for_the_hole's_images_already_included_eV": 2.57}}, {"line": "Ge 3d5/2", "atom": "Ge3", "which_is": "surface Ge bonded to 3 Ge, and to N of the species", "atoms_like_it_with_itself": 1, "bond_lengths_ang": {"Ge": [2.49, 2.49, 2.57], "species N": [2.21]}, "height_over_the_clean_face's_outermost_heavy_atom_ang": -0.5, "binding_energy_eV": {"r²SCAN": 34.26, "HSE06": 34.34, "PBEsol": 34.22}, "shifts": [{"from": "the substrate's own line", "eV": {"r²SCAN": 0.46, "HSE06": 0.52, "PBEsol": 0.4}, "initial-state_part_in_r²SCAN_eV": 0.36, "final-state_part_in_r²SCAN_eV": 0.1}], "in_r²SCAN": {"bader_charge_without_and_with_the_hole_e": [0.22, 0.01], "correction_for_the_hole's_images_already_included_eV": 2.28}}], "agreement_of_the_functionals": {"shifts_whose_sign_they_agree_on": 3, "shifts_whose_sign_they_disagree_on": 0, "their_mean_span": "0.13 eV, or 26% of the shifts' mean size"}, "clean_face's_top_atoms'_binding_energies_in_r²SCAN_eV": ["Ge bonded to 3 Ge, 0.0 Å deep: 33.29", "Ge bonded to 4 Ge, 1.6 Å deep: 33.65", "Ge bonded to 3 Ge, 0.8 Å deep: 33.86"], "structure": {"about": "In Å, with z along the outward normal. The atoms with lines are numbered, and the rest of the species and the slab's nearest atoms follow.", "cell_ang": [[11.313, 0.0, 0.0], [0.0, 11.313, 0.0], [0.0, 0.0, 24.0]], "atoms": ["Si1 0.00 0.00 0.00", "N2 -1.20 -1.07 -0.81", "Ge3 -0.50 -1.52 -2.86", "Si -2.70 -0.10 -1.07", "H -2.35 0.79 -2.20", "H -2.94 0.64 0.19", "H -3.82 -1.02 -1.38", "Si -1.33 -2.61 0.11", "H -1.28 -3.77 -0.80", "H -0.18 -2.64 1.04", "H -2.60 -2.56 0.87", "H -0.24 1.36 -0.53", "H -0.28 -0.02 1.46", "H 1.35 -0.53 -0.28", "Ge -2.57 -2.42 -3.93", "Ge 0.40 0.57 -3.88", "Ge 1.28 -3.28 -2.30", "Ge -4.51 2.49 -2.34", "Ge -3.60 -4.12 -2.36", "Ge 2.16 1.58 -2.37", "Ge -2.74 3.38 -3.92", "Ge -1.88 5.52 -3.15", "Ge -1.16 1.97 -5.23", "Ge 1.64 -0.82 -5.49", "Ge -5.38 0.74 -3.94", "Ge -1.18 -3.67 -5.51"]}, "run_times": ["the ground state of a slab in VASP, in PBEsol and then r²SCAN, with its answer to a field (85 atoms): 1,537 s on 16 vCPUs (AMD EPYC).", "the ground state of a slab in VASP, in PBEsol and then r²SCAN and then HSE06 (85 atoms): 2,624 s on 16 vCPUs (AMD EPYC).", "a core hole of a slab in VASP, in PBEsol and then r²SCAN, 3 runs (85 atoms): 488 to 845 s each on 16 vCPUs (AMD EPYC, Intel Xeon).", "a core hole of a slab in VASP, in PBEsol and then r²SCAN and then HSE06, 3 runs (85 atoms): 1,586 to 2,252 s each on 16 vCPUs (AMD EPYC)."]}